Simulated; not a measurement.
{"material": "amorphous As₃₁Ge₂₇Te₄₂", "nominal_atomic_percent": {"As": 31.0, "Ge": 27.0, "Te": 42.0}, "how_its_cells_were_made": "A learned potential (a NEP) cooled 6 melts of about 100 atoms (starting temperature 1200 K) at 0.7 K/ps, under 0.3 GPa, and another, PET-MAD, annealed them. VASP, in r²SCAN+rVV10 without spin, then relaxed each glass's atoms and volume at 0 K. The melts were cooled under a load, which was chosen to bring six trial glasses near their measured densities. So fast a quench leaves more disorder than a real glass has, and the composition may really crystallise or unmix.", "cell": "Number 1 of 6. One cell's values scatter about the glass's.", "atoms_in_the_cell": {"As": 30, "Ge": 26, "Te": 41}, "structure": {"method": "A learned potential's quench, last relaxed in r²SCAN+rVV10 by our DFT code.", "cubic_cell_side_angstrom": 14.323, "positions_angstrom": {"As": [[6.53, 4.8, 10.06], [0.77, 3.86, 6.81], [9.19, 1.81, 10.79], [11.57, 0.0, 13.11], [9.13, 11.52, 9.31], [6.96, 11.05, 5.77], [0.57, 9.87, 11.13], [13.1, 0.7, 8.02], [5.84, 0.12, 4.35], [3.01, 10.28, 5.9], [10.16, 9.05, 3.26], [9.76, 3.57, 12.34], [11.66, 12.4, 11.53], [6.6, 6.84, 2.04], [14.01, 7.23, 2.81], [4.35, 4.39, 13.99], [12.16, 12.81, 0.71], [3.2, 2.28, 1.83], [0.1, 12.26, 14.3], [8.76, 0.3, 7.17], [5.44, 11.96, 7.42], [7.11, 2.44, 9.6], [9.0, 7.61, 4.96], [1.94, 4.28, 4.65], [2.84, 9.07, 8.06], [5.04, 10.18, 0.8], [10.98, 11.13, 13.59], [3.78, 6.02, 7.39], [12.9, 9.1, 9.82], [3.01, 12.79, 9.88]], "Ge": [[12.0, 7.78, 11.73], [0.49, 1.46, 6.43], [10.53, 2.69, 8.87], [8.65, 3.58, 3.61], [5.05, 9.91, 8.81], [7.89, 13.31, 5.22], [5.08, 6.72, 0.05], [3.02, 3.67, 7.84], [1.21, 3.67, 0.97], [9.18, 0.47, 1.9], [1.59, 10.9, 9.14], [8.83, 5.33, 10.86], [0.57, 10.16, 5.62], [2.28, 6.57, 5.47], [14.07, 12.1, 11.84], [5.32, 10.04, 11.3], [4.8, 3.91, 11.63], [1.31, 6.36, 11.47], [8.4, 10.04, 7.49], [1.0, 0.18, 0.41], [11.55, 7.05, 2.79], [8.3, 5.07, 1.57], [6.06, 12.32, 14.16], [2.08, 5.36, 13.72], [1.21, 10.32, 1.54], [4.37, 1.45, 7.92]], "Te": [[6.2, 2.11, 6.01], [7.5, 10.95, 12.31], [10.74, 2.51, 2.22], [5.45, 1.4, 11.42], [3.46, 0.75, 14.03], [11.31, 1.74, 6.25], [6.86, 8.11, 8.34], [10.56, 5.45, 4.69], [7.58, 3.55, 13.86], [0.99, 14.18, 10.74], [9.0, 14.04, 13.71], [8.88, 8.8, 0.94], [5.28, 4.85, 3.32], [7.14, 13.22, 9.05], [13.77, 11.07, 3.49], [9.78, 5.18, 8.46], [13.0, 2.63, 9.8], [14.04, 7.02, 8.75], [1.78, 0.32, 2.95], [13.41, 1.08, 4.23], [5.84, 6.14, 5.78], [13.81, 2.19, 14.03], [2.71, 7.51, 0.79], [10.55, 8.81, 6.72], [12.7, 9.16, 13.9], [3.49, 11.68, 12.24], [5.18, 7.46, 11.82], [14.08, 4.59, 3.14], [3.49, 11.58, 2.4], [9.35, 7.81, 11.63], [14.04, 7.53, 5.77], [13.12, 5.48, 12.07], [7.23, 10.99, 2.03], [6.73, 1.33, 2.19], [9.87, 12.92, 3.59], [10.62, 12.77, 7.54], [2.34, 3.93, 10.48], [10.51, 6.17, 0.55], [14.0, 11.66, 7.52], [3.24, 8.51, 3.97], [2.66, 0.06, 6.38]]}}, "density": {"method": "The volume that VASP's r²SCAN+rVV10 gave after the learned potential's quench.", "known_error": "It was about 4% under the measured density in 32 chalcogenide glasses and films.", "g_per_cm3": 5.29}, "thermal_conductivity": {"method": "Calculated by the harmonic theory of Allen and Feldman, in r²SCAN+rVV10 without spin, by our plane-wave PAW DFT code. That relaxed the cell's atoms again at its volume, to 0.003 eV/Å, and found its force constants by perturbation theory, at 300 eV and Γ. They were interpolated to 4×4×4 wavevectors. The long-ranged forces of the Born charges are left out in this cell, where the filled and empty levels at that k-point, which may be a defect's, lie within 0.5 eV, and the levels there are smeared by 0.05 eV. A mode's diffusivity sums its couplings to the others by the heat flux, and we gave that sum's delta function a Gaussian's standard deviation of 0.38 meV, which is four spacings of the lower half of the modes. The modes have Bose–Einstein statistics, and the structure is frozen at every temperature. Anharmonicity, the long free paths of sound waves, any electrons' heat and a film's interfaces are left out.", "known_error": "It usually reads low, and it failed its check on changes. For about 35 chalcogenide glasses and films at room temperature, it gave a median of about 0.75 of the measured value, and 0.6 to 1.15 for eight in ten. Most bulk selenides read about 0.7, as did Ge₂Sb₂Te₅, the best-measured film, while one laboratory's films and two Te-rich glasses mostly read high. It followed the changes among bulk Ge–Ga–Se glasses, but among like tellurides it did worse than assuming none. Other temperatures are unchecked, and many such glasses soften or crystallise below 600 K.", "at_300_k_w_per_m_k": 0.149, "along_x_y_and_z_at_300_k_w_per_m_k": [0.148, 0.14, 0.16], "by_temperature_w_per_m_k": {"100 K": 0.139, "150 K": 0.145, "200 K": 0.148, "250 K": 0.149, "300 K": 0.149, "400 K": 0.15, "500 K": 0.15, "600 K": 0.151}}, "run_times": ["r²SCAN+rVV10 relaxation, perturbation theory and Allen–Feldman sums in our DFT code (97 atoms): 838 s on 16 vCPUs (AMD EPYC)."]}